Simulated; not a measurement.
{"formula": "K3NiO2", "space_group": "P4_2/mnm", "property": "band gap", "method": {"name": "HSE06, without phonons or spin–orbit coupling", "program": "dft", "known_error": "In our tests on 44 magnetic insulators of 3d metals, HSE06 missed the measured gap, mostly an edge of absorption, by 0.7 eV on average, and was usually too wide."}, "notes": ["The least direct gap is taken within one spin.", "HSE06's band edges were sought on its k-mesh, at points where the ground state's bands lie at or near their edges, and where its own levels pointed to a narrower gap. So a place that symmetry doesn't fix is usually taken from those bands, and is only rough.", "Excitations within a partly filled d shell can absorb light far below this gap.", "Coordinates of k are in the reciprocal axes of the conventional cell.", "The remaining notes are on the crystal's structure and ground state.", "r²SCAN can choose the wrong magnetic order, or give one to a crystal that really has none."], "caution": "The crystal's structure or ground state is in some doubt; see the notes after the results.", "structure": {"cell": {"a": 6.048, "c": 6.901}, "sites": [["K", "2a", 0, 0, 0], ["K", "4d", 0, 0.5, 0.25], ["Ni", "2b", 0, 0, 0.5], ["O", "4f", 0.2951, 0.2951, 0]], "relaxed_in": "r²SCAN", "starting_structure": "a calculated one from the Materials Project"}, "values": {"band_gap_eV": 2.68, "gap_type": "between opposite spins", "valence_top_at": "near k = (0.18, 0.18, 0)", "conduction_bottom_at": "Γ", "least_direct_gap_eV": 3.04, "least_direct_gap_at": "near k = (0.18, 0.18, 0)", "sizes_of_the_largest_moments_within_atomic_spheres_μB": {"Ni": 0.9}}, "ground_state": {"method": "r²SCAN", "program": "dft", "energy_above_hull_meV_per_atom": 0, "band_gap_eV": 0.84, "magnetic_order": "ferromagnetic", "kind_of_order_is_decided_in_this_method": false}, "notes_on_the_results": {"notes": ["The valence top is in the minority spin, and the conduction bottom in the other.", "At their nearest, the two edges' k-points lie 0.27 Å⁻¹ apart.", "The remaining notes are on the crystal's structure and ground state.", "The magnetic order is undecided, since the lowest states are too close to rank with confidence.", "The gap depends on the order: in r²SCAN and on the same k-points, another state, with opposed spins and no net moment, has a gap that is 0.09 eV wider."]}, "run_times": {"this_property": ["HSE06 single point with band energies (12 atoms, 32 k-points, bands at 1 k-point, spin-polarised): 32 s on 16 vCPUs (AMD EPYC)."]}}